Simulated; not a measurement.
{"property": "the formation energy and dipole of a step, from a vicinal face", "crystal": "fcc Ni", "terrace": "(100)", "step": "the step along [010]", "vicinal_face": "(401)", "PBEsol_sizes_ang": {"terraces' width": 6.92, "step's period": 3.46, "step's height": 1.73}, "series": ["The step along [010] on Ni(100), by the terraces' width", "The step along [010] between (100) terraces, on the (401) faces of fcc crystals, by the crystal"], "method": "Plane-wave PAW DFT in VASP 6.6.1, in r²SCAN+rVV10, PBEsol, RPBE and LDA, with the dataset Ni (made for PBE), a cutoff of 400 eV and 0.3 eV of first-order Methfessel–Paxton smearing, from which the energies are extrapolated to none. In rVV10, b is 11.95. PBEsol relaxed the atoms, keeping their symmetry, until no force passed 0.008 eV/Å, with rough real-space projectors and 28 k-points in the whole zone. Each method's energy is a single point on that structure, stretched to the method's own bulk lattice, on 160 k-points in PBEsol and as dense a mesh in the others. Each slab's energy includes a small correction for the truncation of its Ewald sum. The runs began ferromagnetic, with collinear spins. There is no spin–orbit, zero-point or thermal term. No reconstruction was tried, though some real faces and edges have one.", "definitions": "A vicinal face is a regular staircase of terraces and steps, each one layer high. The step's energy is the face's energy less that of its terraces, for each period or length of step, so it includes the steps' interaction at this spacing. The terraces' part is read from a straight line through the energies of relaxed flat slabs of 5 to 15 layers, whose single points have 2048 k-points, at as many Ni atoms for the area projected on the terrace. That fit, and the mean that gives the terrace's work function, weight the thicker slabs more. The dipole is the fall in the work function from the flat terrace's, times the face's area for each period of step and the vacuum's permittivity, and is positive with its positive end outward. Each slab was cut from the bulk crystal with a centre of inversion, so that its two faces are alike, and no atom is held. Lengths are in Å, and atoms are listed from the outermost in. Neighbours are those within 2.94 Å as cut. An atom's move and the mean change in its distances to them are from the slab as cut. Its d centre is the mean energy of its filled d states, relative to the Fermi level. Its moment is that within its PAW sphere.", "known_errors": "This method missed our check against 13 measured step energies, some of which are free energies at high temperature. r²SCAN+rVV10's median error was 17% (PBEsol 11%, LDA 14%, RPBE 41%), within our mark of 20%, but only 61% of clearly different pairs came in the right order, where we asked for 80%. Its eight values on Cu, Ag, Pt and Pb were all within 20%, and two on TiN(100) within 31%. On Nb(110) it was five times the measured value, whose surface probably held oxygen. Its dipoles were 28% under the measured one on Cu(111), and 76% under on Pt(111). In PBEsol tests, steps' energies on Cu(111), Cu(100), Ru(0001), Mo(110) and Ir(111) stayed within ±1.5% in slabs 16 to 24 Å thick. Al's were up to 17% higher at 18 Å than at 24 Å with a denser k-mesh and wider smearing, and their dipoles were up to 3.5 times as large, or of the other sign. From 24 to 36 Å, four of Al's then stayed within ±3%, though their dipoles still moved by 10 to 28%. One on Ir(110) varied by ±9% from 18 to 30 Å, one on Pb(100) by ±10% from 18 to 24 Å, and one on Pb(111) by ±13% from 18 to 36 Å. On wide terraces of Cu and Ag, a k-mesh 1.7 times as dense each way moved them by 1 to 3%. Relaxing in each method moved those on Cu, Ru, Mo and TiN(100) by at most 0.5%. None of 13 steps found a lower structure when shaken in a cell twice as long.", "step_energy_meV_per_period": {"r²SCAN+rVV10": 381, "PBEsol": 402, "RPBE": 314, "LDA": 425}, "step_energy_meV_per_ang": {"r²SCAN+rVV10": 109.9, "PBEsol": 116.1, "RPBE": 88.4, "LDA": 124.2}, "agreement": "The methods agree on its sign, and their range is 29% of their mean.", "changes_in_PBEsol's_energy_per_period_in_numerical_checks": {"a slab about 13 Å thick in place of 18": "+2 meV (0%)", "a k-mesh about 1.25 times as coarse each way": "+1 meV (0%)", "the two flat slabs of the nearest thicknesses in place of the line through all": "+1 meV (0%)"}, "vicinal_face's_surface_energy_J_per_m2": {"r²SCAN+rVV10": 3.007, "PBEsol": 2.811, "RPBE": 2.095, "LDA": 3.053}, "vicinal_face's_work_function_eV": {"r²SCAN+rVV10": 4.72, "PBEsol": 4.78, "RPBE": 4.46}, "step_dipole_debye_per_period": {"r²SCAN+rVV10": 0.235, "PBEsol": 0.178, "RPBE": 0.173}, "left_out": "That work function and the dipole aren't given in LDA, where the runs met their tolerance on the energy before the densities had settled enough for those.", "change_in_PBEsol's_dipole_on_the_thinner_slab": "+0.000 debye (0%)", "in_PBEsol": {"missing_neighbours_per_period_beyond_the_terraces'": 2.0, "estimate_from_the_terrace's_energy_and_square_roots_of_neighbour_counts_meV_per_period": 549, "fall_in_the_step's_energy_by_relaxation_meV_per_period": 59, "slab": {"face": "(401)", "atoms": {"Ni": 42}, "thickness_in_the_terrace's_layers": 10.5, "cell_ang": [[3.462, 0.0, 0.0], [1.731, 7.137, 0.0], [0.0, 0.0, 29.2]], "upper_face's_atoms_that_lack_neighbours": ["Ni at 2.60 5.83 23.09; 6 neighbours; moved by +0.00 -0.05 -0.11; bonds -2.7%; d centre -1.60 eV; 0.78 μB", "Ni at 4.33 4.20 22.71; 8 neighbours; moved by +0.00 +0.01 -0.08; bonds -1.6%; d centre -1.75 eV; 0.73 μB", "Ni at 2.60 2.54 22.32; 8 neighbours; moved by +0.00 +0.02 -0.04; bonds -1.0%; d centre -1.72 eV; 0.73 μB", "Ni at 0.87 0.85 21.97; 9 neighbours; moved by +0.00 +0.01 +0.03; bonds -0.4%; d centre -1.79 eV; 0.70 μB", "Ni at 4.33 6.33 21.57; 11 neighbours; moved by +0.00 +0.03 +0.04; bonds -0.5%; d centre -2.04 eV; 0.65 μB"]}}, "terrace's_surface_energy_J_per_m2": {"r²SCAN+rVV10": 2.846, "PBEsol": 2.628, "RPBE": 1.96, "LDA": 2.857}, "terrace's_work_function_eV": {"r²SCAN+rVV10": 5.08, "PBEsol": 5.05, "RPBE": 4.71, "LDA": 5.33}, "bulk_lattices_ang": {"r²SCAN+rVV10": {"a": 3.47}, "PBEsol": {"a": 3.462}, "RPBE": {"a": 3.554}, "LDA": {"a": 3.426}}, "bulk_moments_muB": {"r²SCAN+rVV10": 0.73, "PBEsol": 0.63, "RPBE": 0.66, "LDA": 0.6}, "run_times": ["r²SCAN+rVV10 fit of a bulk lattice, in VASP (1 atoms): 470 s on 16 vCPUs (AMD EPYC).", "PBEsol fit of a bulk lattice, in VASP (1 atoms): 123 s on 16 vCPUs (AMD EPYC).", "RPBE fit of a bulk lattice, in VASP (1 atoms): 62 s on 16 vCPUs (Intel Xeon).", "LDA fit of a bulk lattice, in VASP (1 atoms): 122 s on 16 vCPUs (AMD EPYC).", "PBEsol relaxation of a slab, in VASP (42 atoms): 1,134 s on 32 vCPUs (AMD EPYC).", "r²SCAN+rVV10 single point of a slab, in VASP (42 atoms): 11,451 s on 32 vCPUs (AMD EPYC).", "PBEsol relaxation of a slab, in VASP, 12 runs (5 to 30 atoms): 201 to 2,335 s each on 16 vCPUs (AMD EPYC, Intel Xeon).", "r²SCAN+rVV10 single point of a slab, in VASP, 12 runs (5 to 15 atoms): 749 to 16,497 s each on 16 vCPUs (AMD EPYC, Intel Xeon).", "PBEsol single point of a slab, in VASP, 2 runs (42 atoms): 2,479 to 4,077 s each on 32 vCPUs (AMD EPYC).", "PBEsol single point of a slab, in VASP, 16 runs (5 to 30 atoms): 208 to 4,193 s each on 16 vCPUs (AMD EPYC, Intel Xeon).", "RPBE single point of a slab, in VASP (42 atoms): 4,917 s on 32 vCPUs (AMD EPYC).", "RPBE single point of a slab, in VASP, 16 runs (5 to 15 atoms): 253 to 4,402 s each on 16 vCPUs (AMD EPYC, Intel Xeon).", "LDA single point of a slab, in VASP (42 atoms): 4,004 s on 32 vCPUs (AMD EPYC).", "LDA single point of a slab, in VASP, 16 runs (5 to 15 atoms): 272 to 4,782 s each on 16 vCPUs (AMD EPYC, Intel Xeon)."]}